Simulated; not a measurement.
{"formula": "Hf2CoNiIr2Al2", "space_group": "P-4m2", "property": "magnetic ground state among collinear orders", "method": {"name": "r²SCAN", "program": "dft", "known_error": "On metals of V to Ni other than oxides and halides in our tests, it told rightly whether a magnet has a net moment or is an antiferromagnet in 82 of 96, made strong magnets' net moments 14% too large on average, and gave moments to 13 of 22 that have no magnetic order. Its competing phases and elements may have used any of our builds. Put on one zero, their energies agreed within 0.13 meV per atom in nine of ten, but about one magnetic run in fifty ended in another state."}, "notes": ["The moments are spins alone, and a site's is that within a sphere whose radius is about 0.4 of its atom's shortest bond.", "A label such as Ir2 counts that element's sites, in the structure's order.", "The values with spin–orbit coupling rest on a further run, with no atom moved and the spins started along c. All the others leave it out.", "r²SCAN puts the magnetic metals Cr, Fe and Co too low in energy beside many of their compounds, so one that has been made can seem unstable, most of all where that element is among its competing phases.", "Plain r²SCAN's moments in the antiferromagnetic metals that we tested were about right where the measured ones are large, but 1 to 2 μB too high where those are about 2 μB or less. Plain r²SCAN also gives moments, small or large, to many metals that have no magnetic order."], "caution": "Some of these results are doubtful; see the notes after them.", "values": {"magnetic_order": "antiferromagnetic", "kind_of_order_is_decided_in_this_method": true, "net_moment_μB_per_formula_unit": 0.0, "site_moments_μB": {"Co": [1.5, -1.5], "Ir2": [0.09, -0.09]}, "with_spin_orbit": {"sizes_of_spin_moments_μB": {"Co": 1.51, "Ni": 0.0}, "net_spin_moment_μB_per_formula_unit": 0.0}, "without_it_on_the_same_k_points": {"sizes_of_spin_moments_μB": {"Co": 1.5, "Ni": 0.28}, "net_spin_moment_μB_per_formula_unit": 0.47}, "list_of_orders": [{"order": "the ground state's order (spins opposed in all of the Co–Co pairs at 4.38 Å and none at 6.19 Å)", "energy_meV_per_magnetic_atom": -2.0}, {"order": "parallel spins", "energy_meV_per_magnetic_atom": 0}, {"order": "spins opposed in all of the Co–Co pairs at 4.38 Å and 1/6 at 6.19 Å", "energy_meV_per_magnetic_atom": 27}, {"order": "spins opposed in all of the Co–Co pairs at 4.38 Å and 1/3 at 6.19 Å", "energy_meV_per_magnetic_atom": 72}]}, "structure": {"cell": {"a": 4.382, "c": 6.187}, "sites": [["Hf", "2g", 0, 0.5, 0.2509], ["Co", "1a", 0, 0, 0], ["Ni", "1c", 0.5, 0.5, 0.5], ["Ir", "1b", 0.5, 0.5, 0], ["Ir", "1d", 0, 0, 0.5], ["Al", "2g", 0, 0.5, 0.7522]], "relaxed_in": "r²SCAN", "starting_structure": "a calculated one from the Open Quantum Materials Database"}, "ground_state": {"method": "r²SCAN", "program": "dft", "energy_above_hull_meV_per_atom": 8}, "notes_on_the_results": {"notes": ["By their coarse meshes of k-points, the list's energies can be several meV off.", "Spins are opposed in all of the Co–Co pairs at 4.38 Å and in none at 6.19 Å. The spins form alternating (110) layers, 3.1 Å apart.", "This is the lowest state found from eight collinear starts. The list's distances and energies, per Co, are from rougher runs with fewer k-points, on the structure relaxed from parallel spins. With the full k-points, and relaxed only where that promised a gain, this state lies 9.1 meV per Co below parallel spins. Relaxing this order promised next to no gain, so its structure is the one to which the parallel start relaxed. The list leaves out further states, from +73 up."]}}